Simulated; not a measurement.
{"formula": "ZnAl2GeN4", "space_group": "I-42m", "property": "point defect", "of": {"defect": "Si on Al's site"}, "method": {"name": "r²SCAN supercell at one k-point, searched from several starting structures in PBEsol, corrected for its size, and set against HSE06's band edges", "program": "VASP 6.6.1, with our DFT code for the band edges and the permittivity, and pydefect 0.10.1 for the correction", "known_error": "Twenty donors' levels were 0.15 eV from measured ones on average, but the seven deeper than 0.1 eV were 0.4 off and the worst 1.4; formation energies were 0.5 eV off for Schottky and Frenkel pairs, nearly all in halides, and a like calculation of neutral oxygen vacancies was 0.8 eV off."}, "notes": ["Charges from +1 to −1 were calculated, in a supercell of 80 atoms whose images lie 9.8 Å apart. There, at one mean-value k-point, away from Γ, VASP relaxed ten defect structures with PBEsol, and then, with r²SCAN, the best at each charge that the defect held. A relaxation stops, often at its first step in the second functional, once it is predicted to gain under 4 meV more in the first or 8 meV in the second, and that gain is counted. One that runs out of steps may have up to 50 meV left. The size correction (after Kumagai and Oba) uses a static permittivity of 8.8 to 9.0 by axis.", "The remaining notes are on the crystal's structure and ground state.", "The gap in r²SCAN is typically 20 to 30% too narrow, by our tests."], "caution": "Some of these results are doubtful; see the notes after them.", "values": {"host_band_gap_eV": 4.23, "stable_charges": [1, 0], "transition_levels": [{"charges": "+1/0", "above_valence_band_eV": 4.18, "below_conduction_band_eV": 0.05, "kind": "shallow donor"}], "formation_energy_with_fermi_level_at_valence_band_top_eV": {"+1": -1.83, "0": 2.35}, "formation_energy_with_fermi_level_in_mid_gap_eV": 0.28, "growth_for_these_energies": {"chemical_potentials_from_elements_at_0_K_eV": {"Si": -2.52, "Al": -2.59}, "in_equilibrium_with": ["the phases into which the crystal would decompose, in its place", "elemental Ge", "elemental Zn", "solid AlN from the Materials Project", "solid ZnGeN₂ from the Materials Project", "solid ZnSiN₂ from the Materials Project"]}}, "structure": {"cell": {"a": 4.462, "c": 8.725}, "sites": [["Zn", "2a", 0, 0, 0], ["Al", "4d", 0, 0.5, 0.25], ["Ge", "2b", 0, 0, 0.5], ["N", "8i", 0.2334, 0.2334, 0.3693]], "relaxed_in": "r²SCAN", "starting_structure": "a calculated one from the Alexandria database"}, "ground_state": {"method": "r²SCAN", "program": "our DFT code", "energy_above_hull_meV_per_atom": 9, "magnetic_order": "none"}, "notes_on_the_results": {"notes": ["Aligned by the mean electrostatic potential, HSE06's valence-band top lies 0.66 eV below r²SCAN's, and its conduction-band bottom 0.15 eV above r²SCAN's, whose gap is 3.41 eV with the supercell's settings. Unless it is said below, a deep level stays put while those edges move, so its depth changes by that edge's shift.", "The level (+1/0) is shallow: no deeper state of its electron was found by a search that began in PBEsol, and a hydrogen-like model with a calculated band mass of 0.28 free-electron masses binds it by roughly 0.049 eV.", "At a charge of +1, it has 4 N at 1.78 Å, where Al had 4 N at 1.89 Å.", "By these energies the crystal can't form from N₂ at 1000 K and 1 bar (−1.03 eV for N), so, of the growths that its competing phases allow, the one that needs the least of that gas is taken, whether or not it is the best. These energies put the crystal 9 meV per atom above its competing phases of other formulas, which is within the functional's error, so it is taken as level with them, which narrows the chemical potentials' range or fixes them.", "At a charge of −1 the extra electrons spread widely from each of the search's usual starting structures that settled in PBEsol, whose conduction band lies too low. So three distorted starting structures were relaxed again at a k-point where that band lies 0.87 eV higher. The lowest structure that kept those electrons localised was relaxed in r²SCAN at the usual k-point, and kept them there too.", "With the Fermi level at the valence-band top, the formation energy is 7.80 eV at a charge of −1. By these runs that charge is never stable, and in a larger cell the defect may not keep it.", "With the Fermi level less than 1.83 eV above the valence-band top its energy is below zero, so it would form until it had pushed the Fermi level back.", "Only the nearest neighbours are listed, so longer bonds may be left out. HSE06 often makes so wide a gap too narrow, by a few tenths of an eV or, in the widest, by over 2 eV, so levels may lie further from one edge or both than is given, and one just inside the true gap may be missed. The edges' error also passes into the formation energies of charged states, and of those with a shallow or localised carrier."]}, "run_times": {"this_property": ["Our DFT code, r²SCAN single point (8 atoms, 5×5×5 k-mesh): 6 s on 4 vCPUs (Intel Xeon Platinum 8259CL).", "Our DFT code, HSE06 single point (8 atoms, 75 k-points): 10 s on 16 vCPUs (AMD EPYC).", "Our DFT code, r²SCAN single point with band energies (8 atoms, 245 k-points, bands at 4 k-points): 5 s on 4 vCPUs (Intel Xeon 6975P-C).", "Our DFT code, r²SCAN DFPT Γ-point phonons, permittivity and Born charges with their ground state (8 atoms, 5×5×5 k-mesh, further k-points of its own for the field's response): 36 s on 4 vCPUs (Intel Xeon Platinum 8375C).", "pydefect, finite-size charge corrections, 10 runs: 2 to 3 s each on 4 vCPUs (AMD EPYC), summing to 21 s.", "Its runs, timed or not, include those on the perfect crystal, and any on an element, but not those behind its hull of competing phases."]}}